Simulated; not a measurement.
{"formula": "Ni3IrGe2", "space_group": "Pmc2_1", "property": "electric field gradients and quadrupole couplings", "method": {"name": "r²SCAN", "program": "our DFT code", "known_error": "These runs use's own PAW data, which differ from the ground state's."}, "notes": ["The gradients are for atoms at rest. Vzz is the tensor's principal value of largest size. A coupling is the size of eQVzz/h, for the isotope's tabulated quadrupole moment Q (Stone, IAEA, INDC(NDS)-0833, 2021). A site's number counts its element's sites in the structure's order.", "Spin–orbit coupling is left out, which can move the gradients at and beside Ir. In our tests it moved some heavy elements' by next to nothing, and Bi's in Bi₂Se₃ by over half."], "caution": "Some of these results are doubtful; see the notes after them.", "structure": {"cell": {"a": 3.781, "b": 7.209, "c": 5.453}, "sites": [["Ni", "2a", 0, 0.0488, 0], ["Ni", "2a", 0, 0.3087, 0.3917], ["Ni", "2b", 0.5, 0.184, 0.7004], ["Ir", "2b", 0.5, 0.4439, 0.086], ["Ge", "2a", 0, 0.3585, 0.8151], ["Ge", "2b", 0.5, 0.1286, 0.2774]], "relaxed_in": "r²SCAN", "starting_structure": "a calculated one from the Alexandria database"}, "values": {"sites": {"Ni1": {"Vzz_1e21_V_per_m2": -1.79, "asymmetry": 0.73, "isotope": "61Ni", "quadrupole_coupling_size_MHz": 7.03, "highest_NQR_line_MHz": 3.81}, "Ni2": {"Vzz_1e21_V_per_m2": 1.13, "asymmetry": 0.11, "isotope": "61Ni", "quadrupole_coupling_size_MHz": 4.43, "highest_NQR_line_MHz": 2.22}, "Ni3": {"Vzz_1e21_V_per_m2": -1.21, "asymmetry": 0.7, "isotope": "61Ni", "quadrupole_coupling_size_MHz": 4.73, "highest_NQR_line_MHz": 2.55}, "Ir": {"Vzz_1e21_V_per_m2": -5.9, "asymmetry": 0.3, "Vzz_axis": "at 63° to its shortest bond (to Ge)", "isotope": "191Ir", "quadrupole_coupling_size_MHz": 116, "highest_NQR_line_MHz": 59.1}, "Ge1": {"Vzz_1e21_V_per_m2": 5.59, "asymmetry": 0.44, "isotope": "73Ge", "quadrupole_coupling_size_MHz": 26.5, "highest_NQR_line_MHz": 4.34}, "Ge2": {"Vzz_1e21_V_per_m2": 5.58, "asymmetry": 0.81, "isotope": "73Ge", "quadrupole_coupling_size_MHz": 26.4, "highest_NQR_line_MHz": 4.16}}}, "ground_state": {"method": "r²SCAN", "program": "our DFT code", "energy_above_hull_meV_per_atom": 32, "magnetic_order": "none"}, "notes_on_the_results": {"notes": ["By Löwdin's projections in our DFT code, Ir's d orbitals hold 8.15 electrons, and dxy + dx²−y² − (dxz + dyz)/2 − dz² is +0.09, with z along the axis of Vzz. These counts move charge from anions to cations, so they compare only between sites with like neighbours, and to about 0.03 electron. A positive imbalance makes Vzz more positive, but uneven p orbitals, which aren't counted, often outweigh it.", "The gradient at Ir is less sure than the known error says.", "The gradient at Ni1, Ni2 and Ni3 is less sure than the known error says. In our repeats of gradients over 0.3 × 10²¹ V/m² that passed our other checks, our DFT code's and VASP's sizes differed by over a quarter at 17 of 48 sites of Ni, against 4% of the sites of most other elements.", "At Ni1, Ni2, Ni3, Ge1 and Ge2, a coarser mesh of k-points may change the gradient by up to a quarter, or by 0.04 × 10²¹ V/m² where it is small.", "Where the asymmetry is near 1, Vzz's sign and axis say little."]}, "run_times": {"this_property": ["Our DFT code, r²SCAN single point with electric field gradients (12 atoms, 1,274 k-points): 3.0 min on 4 vCPUs (Intel Xeon).", "Our DFT code, r²SCAN single point with electric field gradients on a coarser k-mesh as a check (12 atoms, 600 k-points): 38 s on 4 vCPUs (Intel Xeon).", "Our DFT code, r²SCAN single point (12 atoms, 600 k-points): 2.0 min on 4 vCPUs (AMD EPYC).", "Together these used 22 vCPU-minutes."]}}